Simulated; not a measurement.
{"formula": "Cs2RbYF6", "space_group": "Fm-3m", "property": "relaxed structure and formation energy", "method": {"name": "r²SCAN", "program": "dft", "known_error": "On oxides and halides in our tests, it missed measured formation enthalpies by 0.07 eV per atom and volumes by 1% on average. Its competing phases and elements may have used one too. Put on one zero, their energies agreed within 0.13 meV per atom in nine of ten, but about one magnetic run in fifty ended in another state."}, "notes": ["A learned potential took the relaxation's first steps, and DFT finished it. No distortion of lower symmetry was looked for, except any that an order of spins or orbitals brings, so the crystal may be unstable against one.", "The hull is built from a list of measured and predicted phases of these elements, in the same method. Most of those were relaxed by a learned potential and then loosely by DFT, which in a few left the potential's cell as it was.", "In our tests the cohesive energies of 22 transition metals missed by 0.4 eV per atom on average, and a compound carries its elements' errors in proportion.", "A real form can lie above another if it is made at high pressure or temperature. DFT can also misrank two forms, as r²SCAN puts rutile above anatase, and hcp Co above bcc.", "The gap of a halide in r²SCAN is typically 25 to 35% too narrow, by our tests."], "structure": {"cell": {"a": 9.652}, "sites": [["Cs", "8c", 0.25, 0.25, 0.25], ["Rb", "4a", 0, 0, 0], ["Y", "4b", 0.5, 0.5, 0.5], ["F", "24e", 0.2758, 0, 0]], "relaxed_in": "r²SCAN", "before_relaxation": {"source": "a measured one from the Crystallography Open Database", "space_group": "Fm-3m", "cell": {"a": 9.625}, "sites": [["Cs", "8c", 0.25, 0.25, 0.25], ["Rb", "4a", 0, 0, 0], ["Y", "4b", 0.5, 0.5, 0.5], ["F", "24e", 0.28, 0, 0]]}}, "values": {"formation_energy_eV_per_atom": -3.567, "energy_above_hull_meV_per_atom": 11, "cohesive_energy_eV_per_atom": 4.72, "band_gap_eV": 7.22, "gap_is_direct": false, "least_direct_gap_eV": 7.24, "density_g_per_cm3": 4.09, "volume_Å3_per_atom": 22.48, "magnetic_order": "none", "dimensions_of_bonding": 3, "is_polar": false, "nearest_neighbours_Å": {"Y–F": 2.16, "Rb–F": 2.66, "Cs–F": 3.42}, "neighbours": {"Cs": "12 F at 3.42 Å [CsF₁₂ cuboctahedron]", "Rb": "6 F at 2.66 Å [RbF₆ octahedron]", "Y": "6 F at 2.16 Å [YF₆ octahedron]", "F": "1 Y at 2.16 Å, 1 Rb at 2.66 Å and 4 Cs at 3.42 Å"}, "lowest_mixture_of_other_formulas": [{"formula": "Cs3YF6", "space_group": "C2/c", "share_of_atoms": 0.667, "formation_energy_eV_per_atom": -3.573, "structure_is_by_analogy": true}, {"formula": "Rb2YF5", "space_group": "Pnma", "share_of_atoms": 0.267, "formation_energy_eV_per_atom": -3.746, "structure_is_by_analogy": true}, {"formula": "RbF", "space_group": "Fm-3m", "share_of_atoms": 0.067, "formation_energy_eV_per_atom": -2.87, "structure_is_from": "the Materials Project"}], "energy_above_that_mixture_meV_per_atom": 6}, "measured": ["Measured at an unlisted temperature: a = 9.625 Å (Revue de Chimie Minerale 7, 593, 1970; COD 1539456). The relaxed volume is 0.8% larger. In the measured cell, the relaxed fractional coordinates put every atom within 0.04 Å of its measured place.", "Measured: volume 22.29 Å³/atom (diffraction)."], "notes_on_the_results": {"notes": ["The formation energy is relative to bcc Cs, bcc Rb, hcp Y (ferromagnetic in r²SCAN, unlike the real metal; the moments lower it by about 40 meV per atom) and F₂ molecules.", "The crystal lies 11 meV per atom above another structure of this formula, one from Alexandria in space group P-1. That structure has a formation energy of −3.578 eV per atom and 22.3 Å³ per atom, and is listed with 10 atoms in its primitive cell. On its own mesh of k-points, that structure's gap is 7.2 eV in r²SCAN.", "The relaxed crystal is itself among the listed phases, one from the Materials Project, and the Materials Project or the COD lists a sample in its space group.", "No moments survive from a start with parallel spins.", "The band gap is indirect, from X to Γ. The least direct gap lies at Γ."]}, "run_times": {"relaxation_and_ground_state": ["r²SCAN single point, 2 runs (10 atoms): 4 s (6×6×6 k-mesh) and 5 s (4×4×4 k-mesh, spin-polarised) on 4 vCPUs (AMD EPYC).", "r²SCAN relaxation (10 atoms, 4×4×4 k-mesh, 5 steps): 13 s on 4 vCPUs (Intel Xeon Platinum 8259CL).", "r²SCAN single point with band energies, 2 runs (10 atoms, 4×4×4 k-mesh): 4 s (bands at 9 k-points) and 15 s (bands at 21 k-points) on 4 vCPUs.", "Together these used 2.7 vCPU-minutes."]}}